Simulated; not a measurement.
{"formula": "Rb2Se", "space_group": "Fm-3m", "property": "Bader charges", "method": {"name": "r²SCAN+rVV10, with Bader's analysis of the density", "program": "our DFT code", "known_error": "In our tests on over 100 crystals, our DFT code's and VASP's mean charges of an element differed by 0.01 e in the median, and by about 0.3 e at most, in perchlorates, where our DFT code's match a calculation with all the electrons."}, "notes": ["A Bader charge is not an oxidation state: in a salt it's usually smaller, and in an alloy it also counts how the atoms share the space.", "Our own script averages the atoms' charges, and gives any maximum of the density on a bond between two like atoms of a non-metal or metalloid to those atoms.", "The remaining notes are on the crystal's structure and ground state.", "The gap in r²SCAN+rVV10 is typically 20 to 30% too narrow, by our tests."], "values": {"mean_charges_e": {"Rb": 0.76, "Se": -1.52}, "mean_basin_volumes_Å3": {"Rb": 31.7, "Se": 53.4}}, "structure": {"cell": {"a": 7.98}, "sites": [["Rb", "8c", 0.25, 0.25, 0.25], ["Se", "4a", 0, 0, 0]], "relaxed_in": "r²SCAN+rVV10", "starting_structure": "a measured one from the Crystallography Open Database"}, "ground_state": {"method": "r²SCAN+rVV10", "program": "our DFT code", "energy_above_hull_meV_per_atom": 0, "magnetic_order": "none"}, "notes_on_the_results": {"notes": ["The basins leave out 8% of the cell, where the density is under 0.001 electrons per bohr³."]}, "run_times": {"this_property": ["Our DFT code, r²SCAN+rVV10 single point with Bader charges (3 atoms, 7×7×7 k-mesh): 4 s on 4 vCPUs (AMD EPYC)."]}}